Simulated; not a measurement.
{"formula": "CmPdBi", "space_group": "F-43m", "property": "magnetic ground state among collinear orders", "method": {"name": "r²SCAN+rVV10", "program": "dft", "known_error": "On compounds of Ce, Yb and the actinides in our tests, it told rightly whether a magnet has a net moment or is an antiferromagnet in 29 of 41, and gave moments to 30 of 43 that have no magnetic order."}, "notes": ["The moments are spins alone, and a site's is that within a sphere whose radius is about 0.4 of its atom's shortest bond.", "The values with spin–orbit coupling rest on a further run, with no atom moved and the spins started along c. All the others leave it out.", "Nearly all the compounds of Cm from which the hull is built are copies of like elements' compounds, so a missing competing phase is likelier than usual."], "caution": "Some of these results are doubtful; see the notes after them.", "values": {"magnetic_order": "antiferromagnetic", "kind_of_order_is_decided_in_this_method": true, "net_moment_μB_per_formula_unit": 0.0, "site_moments_μB": {"Cm": [6.83, -6.83]}, "with_spin_orbit": {"sizes_of_spin_moments_μB": {"Cm": 6.66}}, "without_it_on_the_same_k_points": {"sizes_of_spin_moments_μB": {"Cm": 6.83}}, "list_of_orders": [{"order": "the ground state's order (spins opposed in half of the Cm–Cm pairs at 4.77 Å and all at 6.75 Å)", "energy_meV_per_magnetic_atom": -8.5}, {"order": "spins opposed in 2/3 of the Cm–Cm pairs at 4.77 Å and 1/3 at 6.75 Å", "energy_meV_per_magnetic_atom": -3.0}, {"order": "spins opposed in 2/3 of the Cm–Cm pairs at 4.77 Å and none at 6.75 Å", "energy_meV_per_magnetic_atom": -1.4}, {"order": "parallel spins", "energy_meV_per_magnetic_atom": 0}]}, "structure": {"cell": {"a": 6.746}, "sites": [["Cm", "4a", 0, 0, 0], ["Pd", "4c", 0.25, 0.25, 0.25], ["Bi", "4b", 0.5, 0.5, 0.5]], "relaxed_in": "r²SCAN+rVV10", "starting_structure": "a calculated one, made by putting other elements into a structure from the Materials Project or the Crystallography Open Database, with its cell estimated from like compounds, by learned potentials and a fit to DFT's volumes"}, "ground_state": {"method": "r²SCAN+rVV10", "program": "dft", "energy_above_hull_meV_per_atom": 0}, "notes_on_the_results": {"notes": ["By their coarse meshes of k-points, the list's energies can be several meV off.", "Spins are opposed in half of the Cm–Cm pairs at 4.77 Å and in all at 6.75 Å. The spins form alternating (111) layers, 3.9 Å apart.", "This is the lowest state found from four collinear starts. The list's distances and energies, per Cm, are from rougher runs with fewer k-points, on the structure relaxed from parallel spins. With the full k-points, and relaxed only where that promised a gain, this state lies 8.6 meV per Cm below parallel spins. Relaxing this order promised next to no gain, so its structure is the one to which the parallel start relaxed.", "The ground state's bands, in r²SCAN+rVV10, touch or overlap only slightly, and that functional can close a real gap.", "r²SCAN+rVV10 can choose the wrong magnetic order in a metal."]}}